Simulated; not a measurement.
{"formula": "Pa4PSe2S", "space_group": "P2/m", "property": "relaxed structure and formation energy", "method": {"name": "r²SCAN", "program": "dft", "known_error": "On compounds of Pa to Cm in our tests, with or without rVV10, it missed over 50 measured formation enthalpies by 0.07 to 0.08 eV per atom and 147 volumes by 2.2% on average. Its competing phases and elements may have used any of our builds. Put on one zero, their energies agreed within 0.13 meV per atom in nine of ten, but about one magnetic run in fifty ended in another state."}, "notes": ["A learned potential took the relaxation's first steps, and DFT finished it. No distortion of lower symmetry was looked for, except any that an order of spins or orbitals brings, so the crystal may be unstable against one.", "The values with spin–orbit coupling rest on a further run, with no atom moved and the spins started along c. All the others leave it out. With Pa to Cm we haven't tested the coupling's effect on the formation energy against measurement, and it can differ much between functionals and between programs.", "The hull is built from a list of measured and predicted phases of these elements, in the same method. Most of those were relaxed by a learned potential and then loosely by DFT, which in a few left the potential's cell as it was.", "In our tests the cohesive energies of Th to Cm missed by up to 1 eV per atom.", "The states at the Fermi level are averaged over about 0.1 eV.", "A label such as Pa1 counts that element's sites, in the structure's order.", "Our list of phases has no other structure of this formula, so none was compared.", "Few compounds of Pa have been made, so a missing competing phase is likelier than usual.", "A partly filled 5f shell has several states in r²SCAN, and a calculation can end in one that is up to 0.1 eV per atom above the lowest, with another gap and another ranking of the magnetic orders. In our tests, r²SCAN's volumes for metals with moments on uranium, plutonium or americium ran from 6% too small to 15% too large.", "Protactinium has no stable isotope, so this crystal is radioactive.", "DFT can miss strong correlation in the 5f bands of protactinium, so the real states at the Fermi level may be quite different."], "caution": "Some of these results are doubtful; see the notes after them.", "structure": {"cell": {"a": 6.881, "b": 3.985, "c": 7.021, "beta": 109.16}, "sites": [["Pa", "2m", 0.2595, 0, 0.7738], ["Pa", "2n", 0.2442, 0.5, 0.2276], ["P", "1a", 0, 0, 0], ["Se", "1f", 0, 0.5, 0.5], ["Se", "1g", 0.5, 0, 0.5], ["S", "1e", 0.5, 0.5, 0]], "relaxed_in": "r²SCAN", "before_relaxation": {"source": "a calculated one from the Alexandria database", "space_group": "P2/m", "cell": {"a": 6.658, "b": 3.992, "c": 7.215, "beta": 109.32}, "sites": [["Pa", "2m", 0.2599, 0, 0.771], ["Pa", "2n", 0.2457, 0.5, 0.2311], ["P", "1a", 0, 0, 0], ["Se", "1f", 0, 0.5, 0.5], ["Se", "1g", 0.5, 0, 0.5], ["S", "1e", 0.5, 0.5, 0]]}}, "values": {"formation_energy_eV_per_atom": -1.486, "energy_above_hull_meV_per_atom": 2, "cohesive_energy_eV_per_atom": 6.1, "band_gap_eV": 0.0, "states_at_fermi_level_per_eV_per_atom": 1.65, "unenhanced_sommerfeld_coefficient_mJ_per_K2_per_mol_of_atoms": 3.88, "density_g_per_cm3": 10.46, "volume_Å3_per_atom": 22.73, "magnetic_order": "ferromagnetic", "kind_of_order_is_decided_in_this_method": false, "net_moment_μB_per_formula_unit": 2.1, "formation_energy_with_spin_orbit_eV_per_atom": -1.513, "band_gap_with_spin_orbit_eV": 0.0, "dimensions_of_bonding": 3, "is_polar": false, "nearest_neighbours_Å": {"Pa–S": 2.74, "Pa–P": 2.75, "Pa–Se": 2.92}, "neighbours": {"Pa1": "2 S at 2.74 Å, 1 P at 2.75 Å, 3 Se (1 at 2.92 and 2 at 2.93 Å) and 3 Pa (1 at 3.76 and 2 at 3.79 Å) [PaS₂PSe₃ octahedron, angles 86 to 93°]", "Pa2": "1 S at 2.74 Å, 2 P at 2.75 Å, 3 Se (2 at 2.92 and 1 at 2.93 Å) and 3 Pa (2 at 3.79 and 1 at 3.80 Å) [PaSP₂Se₃ octahedron, angles 86 to 93°]", "P": "6 Pa at 2.75 Å", "Se1": "6 Pa at 2.93 Å", "Se2": "6 Pa at 2.92 Å", "S": "6 Pa at 2.74 Å"}, "lowest_mixture_of_other_formulas": [{"formula": "Pa2PSe", "space_group": "R-3m", "share_of_atoms": 0.4, "formation_energy_eV_per_atom": -1.427, "structure_is_from": "Alexandria"}, {"formula": "PaSe", "space_group": "C2/m", "share_of_atoms": 0.3, "formation_energy_eV_per_atom": -1.359, "structure_is_by_analogy": true}, {"formula": "Pa6PS5", "space_group": "C2/m", "share_of_atoms": 0.3, "formation_energy_eV_per_atom": -1.696, "structure_is_from": "Alexandria"}], "energy_above_that_mixture_meV_per_atom": 2}, "notes_on_the_results": {"notes": ["Through its 1 P, 3 Se and 2 S, Pa1 shares edges with 12 Pa, and corners with 6 Pa (Pa–S/P/Se–Pa 180°). Through its 2 P, 3 Se and 1 S, Pa2 shares edges with 12 Pa, and corners with 6 Pa (Pa–S/P/Se–Pa 180°).", "The formation energy is relative to tetragonal Pa, black P (measured enthalpies usually start from red P or else from white P, which lies higher), trigonal Se and orthorhombic S₈.", "The relaxed crystal is itself among the listed phases, one from Alexandria.", "The moments on protactinium are the spins alone, without the orbital moment, which opposes the spin and is usually as large or larger. The real moments on protactinium, and their order, may be quite different, and in many such metals they vanish.", "The magnetic order is undecided, since the lowest states are too close to rank with confidence. DFT often gives a metal weak moments that the real one lacks, so this one's may not be real.", "Its states at the Fermi level have no value with spin–orbit coupling, since the ground state and the further runs with it and without it don't all have the same net moment, which may or may not be the coupling's doing.", "The moments vanish in a run with spin–orbit coupling, so the magnetic order that is given may exist only without it."]}, "run_times": {"relaxation_and_ground_state": ["The learned potential PET-MAD, first guess at the structure, which DFT may not use (8 atoms): 11 s on 4 vCPUs (Intel Xeon).", "r²SCAN single point, 11 runs (8 atoms): from 20 s (200 k-points, light settings) to 2.1 min (200 k-points, spin-polarised, light settings) on 4 vCPUs (Intel Xeon), summing to 13 min.", "r²SCAN single point, 36 runs: from 12 s (8 atoms, 504 k-points) to 2.6 min (16 atoms, 100 k-points, spin-polarised, light settings) on 16 vCPUs (Intel Xeon), summing to 22 min.", "r²SCAN relaxation, 3 runs: from 18 s (8 atoms, 240 k-points, 5 steps) to 3.6 min (8 atoms, 224 k-points, spin-polarised, 7 steps) on 16 vCPUs (Intel Xeon), summing to 5.8 min.", "r²SCAN single point with band energies (8 atoms, 504 k-points, bands at 354 k-points, spin-polarised): 61 s on 16 vCPUs (Intel Xeon).", "r²SCAN single point with density of states (8 atoms, 96 k-points, 768-point k-mesh for the density of states, spin-polarised): 29 s on 16 vCPUs (Intel Xeon).", "r²SCAN+SOC single point with density of states, 2 runs (8 atoms, 96 k-points, 768-point k-mesh for the density of states): 67 to 78 s each on 16 vCPUs (Intel Xeon).", "r²SCAN+SOC single point with density of states (8 atoms, 96 k-points, 768-point k-mesh for the density of states): 9.9 min on 16 vCPUs (Intel Xeon).", "Together these used 12 vCPU-hours."]}}